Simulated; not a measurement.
{"formula": "CuNiSe2", "space_group": "Pc", "property": "magnetocrystalline anisotropy and orbital moments", "method": {"name": "r²SCAN with spin–orbit coupling, in the projected form, by second variation, summed by tetrahedra, without the spins' canting", "program": "dft", "known_error": "On 20 ferromagnetic metals in our tests, given their measured structures and orders, it had the measured easy direction for 16 and the anisotropy constant within a factor of two for 10, but another order can reverse its sign. r²SCAN has no unique form for spins that can tilt. On 60 random magnets with small cells, in the DFT code but with smearing, older PAW data and coarser k-meshes, the spin–orbit part in its multicollinear form, which we trust less, differed from the projected form's by a median of 21%, and had the other sign for 6."}, "notes": ["The anisotropy is for 0 K, and includes the dipolar energy. We haven't tested the orbital moments against measurements.", "An element's sites are numbered as they come in the structure.", "The remaining notes are on the crystal's structure and ground state.", "Without a U, r²SCAN can turn an insulating sulfide or selenide with moments into a metal, as r²SCAN did GaV₄S₈ in our tests, though most such metals had no gap in HSE06 either.", "r²SCAN can give a metal moments that are too large, or that the real one lacks, and can choose the wrong order."], "caution": "Some of these results are doubtful; see the notes after them.", "values": {"anisotropy_constant_MJ_per_m3": 0.038, "anisotropy_energy_meV_per_magnetic_atom": 0.016, "easy_axis": "b", "hard_axis": "[−0.37 0 1]", "direction_is_clear_of_the_k_point_error": false, "spin_magnetisation_T": 0.12, "orbital_moments_μB": {"spins along b": {"Ni": 0.047}, "spins along [1 0 0.36]": {"Ni": 0.043}}}, "structure": {"cell": {"a": 4.058, "b": 5.995, "c": 5.753, "beta": 106.44}, "sites": [["Cu", "2a", 0, 0.0404, 0], ["Ni", "2a", 0.3463, 0.4614, 0.0995], ["Se", "2a", 0.4275, 0.1902, 0.8074], ["Se", "2a", 0.9203, 0.3341, 0.2987]], "relaxed_in": "r²SCAN", "starting_structure": "a calculated one from the Alexandria database"}, "ground_state": {"method": "r²SCAN", "program": "dft", "energy_above_hull_meV_per_atom": 80, "magnetic_order": "ferromagnetic", "kind_of_order_is_decided_in_this_method": false}, "notes_on_the_results": {"notes": ["Spin–orbit coupling is added to the collinear state by second variation. In r²SCAN the spin moments within atomic spheres are Ni 0.59, Se2 0.05 μB.", "The easiest direction comes out as b. Spins along [1 0 0.36] cost 0.0158 meV per magnetic atom more, and along [−0.37 0 1], the hardest, 0.1245. The barrier between the first two is K = 0.038 MJ/m³, to within about 0.053 from the k-points and how they are summed. K is too near its error, so which direction is easier isn't settled.", "In meV per magnetic atom, the energy along [1 0 0.36] less that along b is made of +0.0243 from spin–orbit coupling in second variation with smearing, −0.0072 from removing the smearing and −0.0014 from the dipolar fields between the atoms (without a sample's shape). Half the change in each element's spin–orbit energy is Cu +0.0099, Ni +0.0630, Se −0.0479. That splits what two elements cause together equally between them, and would add up to the first part if second order were exact.", "Orbital moments are means over a site's atoms, projected on orthogonalised (Löwdin) atomic orbitals, in second variation, and positive where parallel to the atom's spin.", "The anisotropy field 2|K|/M would be 0.81 T and the hardness 1.85, but no field, magnetic hardness or energy product is given as a value, since K's sign isn't settled.", "The elements' parts nearly cancel, so second variation may be far off a self-consistent result.", "The dipolar part is summed over the spin density of the run without spin–orbit coupling. It leaves out each atom's field on itself, taking an atom to be all the points that lie nearest to it. With touching spheres as the atoms, it would be −0.0013 meV per magnetic atom, in place of −0.0014.", "In its projected form, r²SCAN sees the spin density only along the direction that is being tested, so a tilt of the spins away from that direction has no exchange field. Symmetry lets the spins cant when they lie along some of these directions. The projected form leaves out the energy of that canting, which can exceed the whole anisotropy, and reverse its sign.", "The finest k-mesh has 8,100 points. The directions' energies are summed on it by tetrahedra, which have no smearing but converge more slowly with the k-mesh. The density, the spin and orbital moments and the elements' shares have a Gaussian smearing of 0.1 eV. The PAW data and the cutoff, of 528 eV, are the defaults of the DFT code.", "The remaining notes are on the crystal's structure and ground state.", "Another structure of this formula, one from Alexandria in space group P-1, lies 46 meV per atom below the crystal.", "The magnetic order is undecided, since the lowest states are too close to rank with confidence."]}, "run_times": {"this_property": ["r²SCAN single point (8 atoms, 300 k-points, spin-polarised): 33 s on 8 vCPUs (Intel Xeon).", "NumPy and SciPy, dipolar sum over the spin density: 2 s on 8 vCPUs (Intel Xeon).", "r²SCAN single point with force-theorem magnetic anisotropy, continued from the converged state, 2 runs (8 atoms, 300 k-points, spin-polarised): 4.4 min (2,400-point k-mesh for the non-self-consistent bands) and 11 min (8,100-point k-mesh for the non-self-consistent bands) on 8 vCPUs (Intel Xeon).", "Together these used 2.1 vCPU-hours."]}}